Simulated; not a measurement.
{"formula": "CsH", "space_group": "Cmcm", "property": "lattice thermal conductivity", "of": {"temperature_K": 600}, "method": {"name": "the phonons' Boltzmann equation by relaxation times, with three-phonon and isotope scattering, and wave-like tunnelling between branches, on forces from r²SCAN+rVV10", "program": "The DFT code and phono3py 4.13, with our own scripts for the force constants", "known_error": "In our tests near 300 K, some in PBEsol, crystals that were too anharmonic for this method or had imaginary modes came out at 0.3 to 4 times the measured value."}, "notes": ["Hydrogen's zero-point motion is large, and its effect on the force constants is left out.", "Wavevectors q are in the reciprocal axes of the conventional cell. After ≡ comes the shortest equivalent one.", "The remaining notes are on the crystal's structure and ground state.", "The gap in r²SCAN+rVV10 is typically 20 to 30% too narrow, by our tests."], "caution": "Some of these results are doubtful; see the notes after them.", "structure": {"cell": {"a": 3.911, "b": 11.507, "c": 5.014}, "sites": [["Cs", "4c", 0, 0.1208, 0.25], ["H", "4c", 0, 0.3891, 0.25]], "relaxed_in": "r²SCAN+rVV10", "starting_structure": "a calculated one from the Materials Cloud three-dimensional crystals database, as copied in the data set Massive Atomic Diversity"}, "values": {"conductivity_W_per_m_K": null}, "ground_state": {"method": "r²SCAN+rVV10", "program": "dft", "energy_above_hull_meV_per_atom": 16, "magnetic_order": "none"}, "notes_on_the_results": {"notes": ["The conductivity isn't settled, since the fitted force constants give imaginary phonons, among them one of 8i cm⁻¹ at the zone-boundary point q = (1, 0, 0) ≡ (0, 1, 0) (in the Brillouin zone of Cmcm), moving the atoms mostly along a, with 99% of its kinetic energy on Cs, which may be the fit's error or a real instability.", "With the imaginary modes simply left out, phono3py gives 0.74 W/(m K) at 600 K, as a mean over directions, with principal values from 0.57 to 0.85. That is by relaxation times and tunnelling, and without four-phonon scattering. It may be far off, and counts as no value. In our test in DFT, five real crystals with modes of up to 110i cm⁻¹ came out at 0.3 to 1.9 times their measured conductivities.", "Its harmonic spectrum, by frozen waves, leaves it unsettled whether any mode is imaginary. The lowest came out at 9i cm⁻¹ at the zone-boundary point q = (1, 0, 0) ≡ (0, 1, 0).", "The remaining notes are on the crystal's structure and ground state.", "The crystal lies 16 meV per atom above another structure of this formula, one from the Materials Project in space group Pm-3m.", "Another structure of this formula, a measured one (COD 9008622) in space group Fm-3m, lies 9 meV per atom below the crystal."]}, "run_times": {"this_property": ["Drawing of randomly displaced supercells: 1 s on 4 vCPUs (AMD EPYC).", "r²SCAN+rVV10 single point, 88 runs: from 3 s (24 atoms, 16 k-points) to 14 s (32 atoms, 18 k-points) on 16 vCPUs (AMD EPYC), summing to 9.9 min.", "r²SCAN+rVV10 single point, 44 runs: from 9 s (16 atoms, 12 k-points) to 16 s (28 atoms, 2×2×2 k-mesh) on 4 vCPUs (AMD EPYC), summing to 9.3 min.", "r²SCAN DFPT permittivity and Born charges with their ground state (4 atoms, 144 k-points, further k-points of its own for the field's response): 11 s on 4 vCPUs (AMD EPYC).", "phono3py, harmonic phonons, after a fit of force constants to given forces (4 atoms, 3,990 q-points): 13 s on 16 vCPUs (AMD EPYC).", "phono3py, phonon Boltzmann transport by relaxation times with three-phonon scattering, after a fit of force constants to given forces (4 atoms, 3,990 q-points): 5.3 min on 16 vCPUs (AMD EPYC).", "Together these used 4.7 vCPU-hours."]}}